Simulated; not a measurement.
{"formula": "SnGeF6", "space_group": "Fm-3m", "property": "orbital make-up of the electronic states", "method": {"name": "r²SCAN, with Löwdin's projections of the states", "program": "our DFT code", "known_error": "In our tests on 61 crystals, our DFT code and VASP agreed within 0.05 eV on a centre and 1 point on a share nine times in ten, but another choice of orbitals often changes a share by 10 to 60% of itself, and typically moves a centre by 0.1 eV, or by 0.3 for an early metal's d and 0.7 for a metal's p."}, "notes": ["Our DFT code projects the states on free atoms' orbitals, made orthogonal by Löwdin's method, and our own script averages over energy, so counts and shares are approximate.", "A shell's centre is the mean energy of the middle 80% of its filled states, over all its element's atoms, and its marks are the means around their 10% and 90% points. Its count includes its share of the bonds, so a formally empty shell has one too.", "What a shell has below the lowest energy that is counted, as in the 2s bands of N, O and F, is left out, so its count can be short.", "Energies are from the valence-band top, and states are counted down to −12 eV, or −17 for Sn 5s and Ge 4s. A shell may have gaps between its marks, so its centre is a mean and needn't be a level. Weight in a distant band can pull a mark far out, and the centre too.", "The shares of the highest filled and the lowest empty state are means over any states that are degenerate with them. Those within 0.3 eV can differ, since a flatter band nearby can outweigh that state.", "The rest of the states lies in shells that aren't named, such as most elements' outer s, or in no orbital, as between the atoms.", "These states are calculated without spin–orbit coupling, which would split Sn 5p.", "The remaining notes are on the crystal's structure and ground state.", "The gap of a halide in r²SCAN is typically 25 to 35% too narrow, by our tests."], "structure": {"cell": {"a": 8.378}, "sites": [["Sn", "4a", 0, 0, 0], ["Ge", "4b", 0.5, 0.5, 0.5], ["F", "24e", 0.2845, 0, 0]], "relaxed_in": "r²SCAN", "starting_structure": "a calculated one, made by putting other elements into a structure from the Materials Project or the Crystallography Open Database and relaxing it with the learned potential PET-OMat"}, "values": {"filled_shells": {"Sn 5s": {"electrons_per_atom": 1.9, "centre_eV": -2.56, "lower_mark_eV": -7.4, "upper_mark_eV": -0.1}, "Sn 5p": {"electrons_per_atom": 0.6, "centre_eV": -4.95, "lower_mark_eV": -7.2, "upper_mark_eV": -3.3}, "Ge 4s": {"electrons_per_atom": 0.5, "centre_eV": -8.87, "lower_mark_eV": -9.2, "upper_mark_eV": -5.6}, "Ge 4p": {"electrons_per_atom": 0.7, "centre_eV": -5.73, "lower_mark_eV": -6.7, "upper_mark_eV": -2.9}, "F 2p": {"electrons_per_atom": 5.6, "centre_eV": -3.76, "lower_mark_eV": -6.6, "upper_mark_eV": -2.5}}, "shares_within_0.3_eV_of_the_valence_band_top_percent": {"Sn 5s": 56, "F 2p": 37, "Ge 4p": 2, "the rest": 4}, "shares_within_0.3_eV_of_the_conduction_band_bottom_percent": {"Sn 5p": 55, "Ge 4s": 22, "F 2p": 9, "the rest": 13}, "shares_of_the_highest_filled_state_percent": {"Sn 5s": 56, "F 2p": 39, "Ge 4s": 1, "the rest": 3}, "shares_of_the_lowest_empty_state_percent": {"Sn 5p": 56, "Ge 4s": 23, "F 2p": 8, "the rest": 14}}, "ground_state": {"method": "r²SCAN", "program": "our DFT code", "energy_above_hull_meV_per_atom": 51, "magnetic_order": "none"}, "notes_on_the_results": {"notes": ["The remaining notes are on the crystal's structure and ground state.", "The crystal lies 51 meV per atom above another structure of this formula, one from Alexandria in space group C2/c."]}, "run_times": {"this_property": ["Our DFT code, r²SCAN single point with density of states (8 atoms, 5×5×5 k-mesh, 12×12×12 k-mesh for the density of states): 8 s on 4 vCPUs (AMD EPYC)."]}}